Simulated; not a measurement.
{"formula": "Fe2Ni2PdPt2", "space_group": "C2/m", "property": "band gap", "method": {"name": "HSE06, without phonons or spin–orbit coupling", "program": "dft", "known_error": "In our tests HSE06 closed several narrow gaps, of up to 0.3 eV, and an optical one of 0.75 eV. A zero can also be false where the real crystal has a lower symmetry."}, "notes": ["The remaining notes are on the crystal's structure and ground state.", "r²SCAN puts the magnetic metals Cr, Fe and Co too low in energy beside many of their compounds, so one that has been made can seem unstable, most of all where that element is among its competing phases.", "r²SCAN can give a metal moments that are too large, or that the real one lacks, and can choose the wrong order."], "structure": {"cell": {"a": 8.288, "b": 3.783, "c": 5.936, "beta": 98.39}, "sites": [["Fe", "4i", 0.1395, 0, 0.4241], ["Ni", "4i", 0.2909, 0, 0.8495], ["Pd", "2a", 0, 0, 0], ["Pt", "4i", 0.4171, 0, 0.2866]], "relaxed_in": "r²SCAN", "starting_structure": "a calculated one from the Alexandria database"}, "values": {"band_gap_eV": 0.0}, "ground_state": {"method": "r²SCAN", "program": "dft", "energy_above_hull_meV_per_atom": 75, "band_gap_eV": 0.0, "band_gap_with_spin_orbit_eV": 0.0, "magnetic_order": "ferromagnetic"}, "notes_on_the_results": {"notes": ["Neither spin has a gap at the Fermi level in HSE06."]}, "run_times": {"this_property": ["HSE06 single point with band energies (7 atoms, 192 k-points, bands at 13 k-points, spin-polarised): 50 s on 16 vCPUs (AMD EPYC).", "HSE06 single point (7 atoms, 192 k-points, spin-polarised): 38 s on 16 vCPUs (AMD EPYC).", "Together these used 23 vCPU-minutes."]}}